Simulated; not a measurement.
{"series": "Guests making the same hops into vacancies of amorphous Ta₅₀N₃₂O₁₈, in which only the guest changes", "guest": "P", "host": "amorphous Ta₅₀N₃₂O₁₈", "what": "One P atom on a site of Ta, hopping into a vacancy of that site's element beside it. A real glass needn't diffuse by vacancies, which can close up, above all when it's warm.", "method": "Plane-wave PAW DFT in our DFT code, in neutral cells at the host's own lattice, with a Gaussian smearing of 0.1 eV and no vibrational terms. r²SCAN relaxed the atoms to about 0.025 eV/Å, and ran climbing-image elastic bands to 0.06, at the one k-point (¼, ¼, ¼) and without the program's default test that a top has only one unstable direction. Its energies are single points with a search for lower electronic states, on a shifted 2×2×2 mesh, with a smooth cutoff centred on 540 eV, and are extrapolated to no smearing. PBEsol and RPBE have the same structures, scaled to the host's volume in that functional, with no relaxation or search of their own, so a very low barrier can come out negative. They start from r²SCAN's state, or for a foreign guest from V to Ni afresh, with a moment on it.", "search": "The learned potential PET-MAD-S 1.6 tried 24 random vacancies, each with up to three of its nearest like atoms. 22 stayed open at both ends of a hop with a barrier, and each took its easiest such hop. r²SCAN ran 12 of them for the host's own atom, and these are among those that it confirmed. So they aren't a fair sample of all its sites, and probably favour that atom over a guest. A guest starts from that atom's band. The potential also relaxed three bowed paths for it, and r²SCAN ran the lowest that went another way, if that was about as low. Other neighbours' hops, and the vacancy's way back round the guest, weren't tried.", "definitions": "The substitution energy is that of exchanging a host atom for the guest, with both elements as reservoirs. It and the binding count from any lower state to which the host relaxed once its atom was put back (host_settled_by_eV). A vacancy's formation energy is against its own element too. The binding is positive where the guest makes the vacancy cheaper to form. The barrier is the path's top over its start. The activation over the host's own atom is the guest's barrier, less that atom's on the same hop and less the binding. An element's reference is its crystal, relaxed in each functional: black P, which swells by over 30% in RPBE; body-centred cubic Ta. A rate is (kT/h) exp(−barrier/kT), with that prefactor assumed, for a guest that is already at the start. It ignores the hop back, and so is no rate of diffusion. Neighbours lie within 0.45 Å of the sum of the two covalent radii. Charges and volumes are Bader's, and are null where the program warned of unstable basins at or beside the guest, and for Be, whose charges proved erratic. Moments are Hirshfeld's, and in a host that is otherwise no magnet a small one on the cell alone may be an artefact. atoms_near lists those within 3.6 Å of the guest, by their x, y and z from it in Å. band is at the one k-point, and gives each image's distance of the guest from its start in Å, and its energy in eV. Of the other bands, an unfinished one was usually stopped as too high, so its top is no saddle, and one to no well ends under 0.05 eV below its top. band's_warnings are the program's own codes. estimated_change_at_a_relaxed_volume_eV comes from the pressures and the bulk modulus, and isn't included in any value.", "lab_check": "This sort of host hasn't been checked. In metallic glasses, changes between guests in the main method's mean activation over the host's own atom missed those in measured activation energies of diffusion by 105% of their size.", "known_errors": "Sites differ, and one guest's barriers in one host scatter by a median 60% of their mean. A missed path leaves a barrier too high. Twice as many bowed paths from another seed moved 48 barriers by a mean of 0.000 eV (0.0% of their mean size). Going from the one k-point to the mesh moved 1309 barriers of voids and vacancies by a mean of 0.05 eV (5% of their mean size), and a 3×3×3 mesh then moved 16 voids' barriers by a mean of 0.02 eV (1% of their mean size). VASP's r²SCAN, on the same structures, differed from 23 barriers by a mean of 0.005 eV (0.5% of their mean size). The test of a top's order left 13 voids' barriers unchanged, 12 of them in metallic glasses. Three more, in trial cells of nitrides, gave no comparison, as the repeat found a lower start. No larger cell was tried.", "the_host": {"cells": "3 periodic cells with no surface, chosen from four or five for a low energy and no strong Bragg peak, though so small a cell can be partly ordered or demixed. Learned potentials quenched them from the melt (NEP89, under 1 GPa, at about 100 and 600 K/ps; PET-MAD-S 1.6 at about 300 K/ps), with springs to keep hot anions from pairing. The learned PET-MAD-S 1.6 annealed each briefly and kept whichever of 410 or more local disturbances, swaps of unlike atoms among them, lowered it, and r²SCAN relaxed it to about zero stress. Such a glass can still settle further, and a deposited film can be more porous, less pure or crystalline.", "atoms_in_a_cell": {"N": 36, "O": 20, "Ta": 56}, "in_r²SCAN_without_spin": {"density_g_cm3": 13.16, "one_cell's_rough_bulk_modulus_GPa": 230, "states_at_the_Fermi_level_per_eV_and_atom": 0.28, "mean_Bader_charges_e": {"N": -1.71, "O": -1.29, "Ta": 1.56}}}, "over_the_hops": {"on_Ta_sites": {"substitution_energy_eV": {"count": 4, "mean": {"r²SCAN": 1.02, "PBEsol": 1.14, "RPBE": 0.84}, "r²SCAN's_range": [-0.32, 1.69], "r²SCAN's_standard_error": 0.45, "methods'_agreement_beyond_0.05_eV": {"on_each_member's_sign": {"agree": 4, "disagree": 0}, "on_each_pair's_order": {"agree": 5, "disagree": 1}}}, "binding_to_the_vacancy_eV": {"count": 3, "mean": {"r²SCAN": -0.29, "PBEsol": -0.13, "RPBE": -0.39}, "r²SCAN's_range": [-1.07, 0.24], "r²SCAN's_standard_error": 0.4, "methods'_agreement_beyond_0.05_eV": {"on_each_member's_sign": {"agree": 1, "disagree": 1, "too_close_to_tell": 1}, "on_each_pair's_order": {"agree": 2, "disagree": 1}}}, "barrier_eV": {"count": 2, "mean": {"r²SCAN": 2.17, "PBEsol": 2.04, "RPBE": 2.01}, "r²SCAN's_range": [1.18, 3.16], "r²SCAN's_standard_error": 0.99, "methods'_agreement_beyond_0.05_eV": {"on_each_member's_sign": {"agree": 2, "disagree": 0}, "on_each_pair's_order": {"agree": 1, "disagree": 0}}}, "activation_over_the_host's_own_atom_eV": {"count": 2, "mean": {"r²SCAN": 0.67, "PBEsol": 0.45, "RPBE": 0.75}, "r²SCAN's_range": [0.52, 0.83], "r²SCAN's_standard_error": 0.15, "methods'_agreement_beyond_0.05_eV": {"on_each_member's_sign": {"agree": 2, "disagree": 0}, "on_each_pair's_order": {"agree": 1, "disagree": 0}}}}}, "hops": [{"hop": 1, "cell": 1, "between_sites_of": "Ta", "doubts": ["Some of these results are doubtful; see the notes after them."], "barrier_eV": {"r²SCAN": 3.16, "PBEsol": 2.88, "RPBE": 2.91}, "end_over_start_eV": {"r²SCAN": 3.04, "PBEsol": 2.81, "RPBE": 2.8}, "substitution_energy_eV": {"r²SCAN": 1.42, "PBEsol": 1.48, "RPBE": 1.0}, "binding_to_the_vacancy_eV": {"r²SCAN": 0.24, "PBEsol": 0.05, "RPBE": -0.02}, "activation_over_the_host's_own_atom_eV": {"r²SCAN": 0.83, "PBEsol": 0.69, "RPBE": 1.13}, "barrier_of_the_host's_own_atom_eV": {"r²SCAN": 2.1, "PBEsol": 2.14, "RPBE": 1.8}, "vacancy's_formation_energy_with_no_guest_eV": {"r²SCAN": 0.29, "PBEsol": 0.33, "RPBE": -0.15}, "log10_of_the_hop's_rate_per_s": {"100 °C": {"r²SCAN": -29.8, "PBEsol": -26.0, "RPBE": -26.4, "spread": 3.8}, "400 °C": {"r²SCAN": -10.5, "PBEsol": -8.4, "RPBE": -8.6, "spread": 2.1}}, "in_r²SCAN": {"with_no_vacancy": {"distance_from_the_site_Å": 0.8, "neighbours": {"N": {"count": 1, "shortest_Å": 1.67, "mean_Å": 1.67}, "Ta": {"count": 5, "shortest_Å": 2.57, "mean_Å": 2.77}}, "charge_e": 0.14, "volume_Å³": 14.9, "moment_μB": 0.0}, "at_the_start": {"neighbours": {"N": {"count": 1, "shortest_Å": 1.68, "mean_Å": 1.68}, "Ta": {"count": 6, "shortest_Å": 2.57, "mean_Å": 2.85}}, "charge_e": 0.09, "volume_Å³": 15.4, "moment_μB": 0.0, "atoms_near": "N -0.67 1.50 -0.34; N -0.61 -2.49 0.14; Ta -2.16 -1.23 0.67; Ta -1.08 -1.33 -1.93; Ta 1.61 -0.16 -2.09; N 2.20 -1.66 -0.67; N 1.14 -1.30 2.27; N -2.70 -0.07 -1.08; N 0.06 1.35 2.62; Ta 2.00 0.64 2.16; O 1.57 1.82 -1.85; Ta -0.05 2.87 1.05; Ta -2.69 1.75 0.11; O 2.12 2.29 0.80; Ta -0.34 2.50 -2.12; N 0.00 0.44 -3.42; N -3.04 0.38 1.71; Ta 0.92 -3.25 -0.96"}, "at_the_top": {"neighbours": {"O": {"count": 3, "shortest_Å": 1.6, "mean_Å": 1.67}, "Ta": {"count": 2, "shortest_Å": 2.89, "mean_Å": 2.9}}, "charge_e": 2.3, "volume_Å³": 8.8, "moment_μB": 0.0, "atoms_near": "O 0.47 -0.97 -1.18; O -1.39 0.49 -0.68; O 0.75 1.61 -0.28; O -1.12 1.46 1.68; O 0.46 -0.42 2.57; N -1.26 -2.29 0.52; Ta -2.16 -1.48 -1.21; Ta -0.94 2.76 0.10; O 2.62 0.52 1.19; O 2.50 0.65 -1.75; N 1.58 -2.62 0.82; Ta 2.15 -1.07 2.20; Ta 0.16 -3.22 -0.78; Ta 2.04 2.53 1.08; Ta 1.64 -0.86 -2.89"}, "moving_most_across_the_top": "O, 2.6 Å from the guest", "at_the_end": {"neighbours": {"O": {"count": 3, "shortest_Å": 1.6, "mean_Å": 1.67}, "Ta": {"count": 2, "shortest_Å": 2.89, "mean_Å": 2.9}}, "charge_e": 2.3, "volume_Å³": 8.8, "moment_μB": 0.0}, "jump_Å": 3.63, "neighbours_left_behind": 6, "other_atoms_that_moved_over_1_Å": [], "band": [[0.0, 0.0], [0.3, 0.39], [1.2, 1.33], [1.2, 1.61], [2.3, 1.09], [2.5, 1.06], [2.9, 2.2], [3.4, 2.77], [3.6, 2.57], [3.6, 3.1], [3.6, 3.0]], "other_bands'_tops_eV": ["4.01"], "moved_with_spin": false, "rise_in_the_cell's_pressure_from_start_to_top_GPa": -0.63, "estimated_change_at_a_relaxed_volume_eV": {"barrier": 0.0}}, "notes_on_the_results": {"doubts": ["The motion across the top is chiefly that of other atoms, so the barrier of the hopping atom's own step may differ."]}}, {"hop": 2, "cell": 1, "between_sites_of": "Ta", "doubts": ["Some of these results are doubtful; see the notes after them."], "barrier_eV": {"r²SCAN": 1.18, "PBEsol": 1.2, "RPBE": 1.11}, "end_over_start_eV": {"r²SCAN": -0.32, "PBEsol": -0.16, "RPBE": -0.05}, "substitution_energy_eV": {"r²SCAN": -0.32, "PBEsol": -0.06, "RPBE": -0.38}, "binding_to_the_vacancy_eV": {"r²SCAN": -1.07, "PBEsol": -0.83, "RPBE": -1.01}, "activation_over_the_host's_own_atom_eV": {"r²SCAN": 0.52, "PBEsol": 0.22, "RPBE": 0.37}, "barrier_of_the_host's_own_atom_eV": {"r²SCAN": 1.73, "PBEsol": 1.81, "RPBE": 1.76}, "vacancy's_formation_energy_with_no_guest_eV": {"r²SCAN": 1.15, "PBEsol": 1.38, "RPBE": 0.66}, "log10_of_the_hop's_rate_per_s": {"100 °C": {"r²SCAN": -3.1, "PBEsol": -3.3, "RPBE": -2.2, "spread": 1.1}, "400 °C": {"r²SCAN": 4.3, "PBEsol": 4.2, "RPBE": 4.8, "spread": 0.6}}, "in_r²SCAN": {"with_no_vacancy": {"distance_from_the_site_Å": 0.9, "neighbours": {"Ta": {"count": 6, "shortest_Å": 2.5, "mean_Å": 2.64}}, "charge_e": -1.25, "volume_Å³": 18.6, "moment_μB": 0.0}, "at_the_start": {"neighbours": {"Ta": {"count": 7, "shortest_Å": 2.52, "mean_Å": 2.75}}, "charge_e": -1.19, "volume_Å³": 18.6, "moment_μB": 0.0, "atoms_near": "Ta 1.83 -1.37 1.05; N 0.75 2.42 -0.04; Ta -1.11 -2.29 -0.15; Ta 1.35 1.36 1.68; Ta 2.15 1.08 -1.08; Ta 1.18 -1.37 -2.13; N -0.81 -1.44 -2.34; O 1.02 -2.64 -0.50; N -2.02 -1.37 1.58; N -2.50 1.43 0.70; Ta -1.12 0.59 -2.76; Ta -3.18 -0.44 0.02; Ta -1.93 0.61 2.54; N 1.37 -0.97 2.95; Ta -0.20 3.05 -1.73; Ta -0.41 -2.24 2.68"}, "at_the_top": {"neighbours": {"Ta": {"count": 4, "shortest_Å": 2.27, "mean_Å": 2.54}}, "charge_e": -0.99, "volume_Å³": 20.5, "moment_μB": 0.0, "atoms_near": "Ta 2.15 0.66 -0.33; Ta -2.11 -0.84 0.67; Ta 0.64 0.43 2.38; N -2.09 0.36 -1.45; N -0.54 -1.68 2.23; N 1.43 1.32 -2.21; N -1.60 -2.45 -0.59; Ta 0.08 -2.97 0.54; N 1.99 -2.09 1.03; Ta 2.33 -2.14 -0.98; N 2.50 1.42 1.64; Ta 1.20 3.02 1.10; Ta -1.99 2.16 1.98"}, "moving_most_across_the_top": "the guest", "at_the_end": {"neighbours": {"Ta": {"count": 5, "shortest_Å": 2.44, "mean_Å": 2.49}}, "charge_e": -1.22, "volume_Å³": 19.5, "moment_μB": 0.0}, "jump_Å": 3.22, "neighbours_left_behind": 6, "other_atoms_that_moved_over_1_Å": [], "band": [[0.0, 0.0], [0.1, -0.02], [0.3, -0.05], [0.7, 0.03], [0.9, 0.34], [1.2, 0.75], [1.9, 0.96], [2.3, 1.26], [2.8, 0.5], [3.2, -0.26], [3.2, -0.32]], "band's_warnings": ["neb_end_point"], "other_bands'_tops_eV": ["1.26"], "moved_with_spin": false, "rise_in_the_cell's_pressure_from_start_to_top_GPa": 1.61, "estimated_change_at_a_relaxed_volume_eV": {"barrier": -0.03}}, "notes_on_the_results": {"doubts": ["At the end, the guest lies over 1 Å from its place in the hop of the host's own atom."]}}, {"hop": 3, "cell": 2, "between_sites_of": "Ta", "no_barrier": "From both sites the guest relaxed to within 1 Å of one place, so it makes no hop between them.", "substitution_energy_eV": {"r²SCAN": 1.69, "PBEsol": 1.63, "RPBE": 1.47}, "binding_to_the_vacancy_eV": {"r²SCAN": -0.06, "PBEsol": 0.41, "RPBE": -0.14}, "barrier_of_the_host's_own_atom_eV": {"r²SCAN": 0.73, "PBEsol": 0.62, "RPBE": 0.75}, "vacancy's_formation_energy_with_no_guest_eV": {"r²SCAN": 0.76, "PBEsol": 0.92, "RPBE": 0.44}, "in_r²SCAN": {"with_no_vacancy": {"distance_from_the_site_Å": 0.5, "neighbours": {"N": {"count": 1, "shortest_Å": 1.7, "mean_Å": 1.7}, "Ta": {"count": 7, "shortest_Å": 2.39, "mean_Å": 2.76}}, "charge_e": -0.11, "volume_Å³": 14.2, "moment_μB": 0.0}, "at_the_start": {"neighbours": {"N": {"count": 3, "shortest_Å": 1.72, "mean_Å": 1.72}, "Ta": {"count": 4, "shortest_Å": 2.74, "mean_Å": 2.9}}, "charge_e": 2.07, "volume_Å³": 9.7, "moment_μB": 0.0, "atoms_near": "N 0.04 0.17 1.71; N -1.32 -1.04 -0.36; N 1.59 -0.67 -0.02; Ta 2.35 1.39 -0.22; Ta -1.80 -0.26 -2.22; O 1.75 0.78 -2.21; Ta 1.82 -1.05 2.08; Ta 0.09 1.97 -2.31; O 0.50 -3.07 -0.27; Ta 1.11 1.86 2.53; O -2.83 1.80 0.38; N -1.24 3.13 -0.94; O 0.20 -2.13 2.76; Ta -3.00 -1.86 0.49; Ta 2.33 -2.55 -0.94; Ta -0.60 -2.92 -2.00; Ta 0.45 3.56 0.24; Ta -0.80 -0.49 3.47"}}}, {"hop": 4, "cell": 3, "between_sites_of": "Ta", "no_barrier": "From both sites the guest relaxed to within 1 Å of one place, so it makes no hop between them.", "no_binding": "The guest's places with and without the vacancy are 1.5 Å apart, so the difference between two sites might count as binding.", "doubts": ["Some of these results are doubtful; see the notes after them."], "substitution_energy_eV": {"PBEsol": 1.5, "RPBE": 1.26}, "barrier_of_the_host's_own_atom_eV": {"r²SCAN": 1.41, "PBEsol": 1.34, "RPBE": 1.49}, "vacancy's_formation_energy_with_no_guest_eV": {"r²SCAN": -0.07, "PBEsol": 0.82, "RPBE": -0.15}, "in_r²SCAN": {"with_no_vacancy": {"distance_from_the_site_Å": 0.5, "neighbours": {"N": {"count": 1, "shortest_Å": 1.75, "mean_Å": 1.75}, "Ta": {"count": 7, "shortest_Å": 2.54, "mean_Å": 2.7}}, "charge_e": -0.3, "volume_Å³": 15.1, "moment_μB": 0.0}, "at_the_start": {"neighbours": {"N": {"count": 1, "shortest_Å": 1.68, "mean_Å": 1.68}, "O": {"count": 1, "shortest_Å": 1.67, "mean_Å": 1.67}, "Ta": {"count": 6, "shortest_Å": 2.57, "mean_Å": 2.9}}, "charge_e": 1.04, "volume_Å³": 12.5, "moment_μB": 0.0, "atoms_near": "O 0.55 -1.58 -0.01; N 1.31 1.04 -0.16; Ta 0.95 1.46 1.88; Ta 0.46 -1.60 2.26; Ta -2.21 -0.04 -1.75; O -1.64 -1.40 1.83; Ta -1.99 0.70 1.88; N -0.50 -1.06 -2.64; Ta 1.06 2.29 -1.92; Ta -0.95 -2.66 -1.49; N -0.39 3.16 -0.71; N -3.29 -0.06 0.12; N -0.33 0.57 3.25; N -0.80 1.75 -2.99"}}, "notes_on_the_results": {"doubts": ["At the start, a host atom lies over 1 Å from its place in the hop of the host's own atom."]}}], "run_times": ["r²SCAN relaxations and elastic bands in our DFT code, for a hop into a vacancy, 4 runs (111 atoms): 40 to 63 s each on one H200.", "searches for lower electronic states, and single points in r²SCAN, PBEsol and RPBE, in our DFT code, 6 runs (111 to 112 atoms): 53 to 161 s each on one H200.", "a search for paths on the learned potential PET-MAD-S 1.6, 4 runs (111 atoms): 70 to 919 s each on 4 vCPUs (AMD EPYC).", "r²SCAN relaxations and elastic bands in our DFT code, for a hop into a vacancy, 4 runs (111 atoms): 20 to 125 s each on one H100.", "searches for lower electronic states, and single points in r²SCAN, PBEsol and RPBE, in our DFT code, 9 runs (111 to 112 atoms): 50 to 133 s each on one H100.", "r²SCAN relaxations in our DFT code, of a guest on the host's site, 4 runs (112 atoms): 338 to 411 s each on 8 vCPUs (AMD EPYC, AMD EPYC 9755).", "r²SCAN relaxation of an element's crystal in our DFT code, 2 runs (1 to 4 atoms): 19 to 80 s each on 8 vCPUs (AMD EPYC).", "PBEsol relaxation of an element's crystal in our DFT code, 2 runs (1 to 4 atoms): 14 to 64 s each on 8 vCPUs (AMD EPYC, Intel Xeon).", "RPBE relaxation of an element's crystal in our DFT code, 2 runs (1 to 4 atoms): 14 to 80 s each on 8 vCPUs (AMD EPYC, AMD EPYC 9755)."]}